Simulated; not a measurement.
{"formula": "Pb2ZrTiO6", "space_group": "P4mm", "property": "Seebeck coefficient against doping and temperature", "of": {"carriers": "holes"}, "method": {"name": "Boltzmann equation at a constant relaxation time, on r²SCAN's bands with spin–orbit coupling", "program": "The DFT code and BoltzTraP2 26.3.1"}, "notes": ["BoltzTraP2 interpolated the bands from 159 k-points that symmetry leaves distinct, and misses further points near the edges by about 1 meV.", "Each mass is that of one parabolic band with as many holes and the same conductivity or Seebeck coefficient.", "The values without an axis are for grains of all orientations side by side.", "While one sign of carrier conducts, the coefficient depends on how the relaxation time changes with energy, and not on its length. The second set of values has scattering in proportion to the density of states, which in doped crystals missed measurements by more, nearly always falling short, and sometimes had the wrong sign.", "Doping only moves the Fermi level in the static crystal's bands, which is crude at 10²¹ per cm³. Phonon drag and polarons are left out, and whether the crystal can be so doped or so heated isn't calculated.", "The remaining notes are on the crystal's structure and ground state.", "The gap in r²SCAN is typically 20 to 30% too narrow, by our tests.", "With spin–orbit coupling a gap in r²SCAN is usually too narrow, so it needn't be nearer the real one than the gap without."], "caution": "Some of these results are doubtful; see the notes after them.", "values": {"net_doping_per_cm3": [1e+18, 1e+19, 1e+20, 1e+21], "seebeck_coefficient_microvolt_per_K": {"300 K": [502, 305, 127, 34], "600 K": [590, 393, 203, 69], "900 K": [648, 450, 258, 107]}, "seebeck_coefficient_with_scattering_by_density_of_states_microvolt_per_K": {"300 K": [454, 259, 90, 10], "600 K": [538, 340, 153, 22], "900 K": [587, 389, 197, 38]}, "seebeck_coefficient_by_axis_microvolt_per_K": {"a": {"300 K": [503, 306, 128, 34], "600 K": [591, 393, 203, 69], "900 K": [648, 450, 257, 106]}, "c": {"300 K": [496, 301, 127, 33], "600 K": [590, 392, 204, 72], "900 K": [650, 452, 260, 115]}}, "conductivity_over_relaxation_time_1e18_per_ohm_m_s": {"300 K": [0.043, 0.43, 4.3, 34], "600 K": [0.042, 0.41, 4.1, 33], "900 K": [0.039, 0.39, 3.8, 31]}, "conductivity_over_relaxation_time_by_axis_1e18_per_ohm_m_s": {"a": {"300 K": [0.053, 0.53, 5.3, 42], "600 K": [0.051, 0.51, 5.0, 41], "900 K": [0.047, 0.47, 4.6, 38]}, "c": {"300 K": [0.024, 0.24, 2.3, 19], "600 K": [0.022, 0.22, 2.2, 18], "900 K": [0.021, 0.21, 2.0, 17]}}, "fermi_level_below_the_valence_band_top_eV": {"300 K": [-0.09, -0.02, 0.06, 0.3], "600 K": [-0.23, -0.11, 0.03, 0.29], "900 K": [-0.39, -0.21, -0.02, 0.27]}, "conductivity_mass_in_electron_masses": {"300 K": [0.65, 0.65, 0.66, 0.82], "600 K": [0.68, 0.68, 0.69, 0.85], "900 K": [0.73, 0.73, 0.75, 0.9]}, "seebeck_mass_in_electron_masses": {"300 K": [1.1, 1.1, 1.0, 1.1], "600 K": [1.1, 1.1, 1.1, 1.2], "900 K": [1.1, 1.1, 1.1, 1.3]}, "highest_power_factor_over_relaxation_time_1e10_W_per_m_K2_s": {"300 K": 7.0, "600 K": 19, "900 K": 36}, "doping_at_that_power_factor_per_cm3": {"300 K": 9e+19, "600 K": 3e+20, "900 K": 1e+21}, "seebeck_coefficient_at_that_power_factor_microvolt_per_K": {"300 K": 137, "600 K": 138, "900 K": 107}, "gap_of_these_bands_eV": 2.63}, "structure": {"cell": {"a": 5.646, "c": 4.324}, "sites": [["Pb", "2c", 0.5, 0, 0], ["Zr", "1a", 0, 0, 0.4384], ["Ti", "1b", 0.5, 0.5, 0.4486], ["O", "1a", 0, 0, 0.8948], ["O", "1b", 0.5, 0.5, 0.8516], ["O", "4d", 0.2584, 0.2584, 0.3537]], "relaxed_in": "r²SCAN", "starting_structure": "a calculated one from the Materials Project"}, "ground_state": {"method": "r²SCAN", "program": "dft", "energy_above_hull_meV_per_atom": 21, "magnetic_order": "none"}, "notes_on_the_results": {"notes": ["The bands have a gap of 2.63 eV, against a gap of 2.80 eV without spin–orbit coupling.", "Within 0.3 eV of their top, the valence bands have maxima at M (one valley, shared by 2 bands). Valleys with a barrier of under 15 meV between them count as one.", "The highest power factor is sought among the dopings of 10¹⁷ to 10²¹ per cm³ that give the coefficient the carriers' own sign, and leave the Fermi level within 0.5 eV of the gap. At 900 K it is still rising at one of those limits."], "on_the_method": {"known_error": "In our only tests with gaps over 1 eV in r²SCAN, on three oxides and TiCoSb, whose gaps reach 2.2 eV, it fell short of all 14 measured coefficients, typically by a third."}}, "run_times": {"this_property": ["r²SCAN+SOC single point with band energies, 3 runs (10 atoms, 72 k-points): from 13 s (bands at 42 k-points) to 22 s (bands at 98 k-points) on 16 vCPUs (AMD EPYC), summing to 52 s.", "BoltzTraP2, band interpolation and Boltzmann transport (10 atoms, 14 bands, 159 irreducible k-points): 7 s on 4 vCPUs (AMD EPYC).", "BoltzTraP2, band interpolation and search for valleys (10 atoms, 14 bands, 159 irreducible k-points): 3 s on 4 vCPUs (AMD EPYC).", "Together these used 15 vCPU-minutes."]}}